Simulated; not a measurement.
{"formula": "NaScTe4", "space_group": "P4/nbm", "property": "orbital make-up of the electronic states", "method": {"name": "r²SCAN+rVV10, with Löwdin's projections of the states", "program": "our DFT code", "known_error": "In our tests on 61 crystals, our DFT code and VASP agreed within 0.05 eV on a centre and 1 point on a share nine times in ten, but another choice of orbitals often changes a share by 10 to 60% of itself, and typically moves a centre by 0.1 eV, or by 0.3 for an early metal's d and 0.7 for a metal's p."}, "notes": ["Our DFT code projects the states on free atoms' orbitals, made orthogonal by Löwdin's method, and our own script averages over energy, so counts and shares are approximate.", "A shell's centre is the mean energy of the middle 80% of its filled states, over all its element's atoms, and its marks are the means around their 10% and 90% points. Its count includes its share of the bonds, so a formally empty shell has one too.", "Energies are from the valence-band top, and states are counted down to −17 eV. A shell may have gaps between its marks, so its centre is a mean and needn't be a level. Weight in a distant band can pull a mark far out, and the centre too.", "The shares of the highest filled and the lowest empty state are means over any states that are degenerate with them. Those within 0.3 eV can differ, since a flatter band nearby can outweigh that state.", "The rest of the states lies in shells that aren't named, such as most elements' outer s, or in no orbital, as between the atoms. Most metals' empty p shells aren't projected on, so their neighbours' counts and shares take in part of that weight.", "The d shell of Sc is wide enough to take in part of the neighbours' states, so its weight in the filled states can be too high.", "These states are calculated without spin–orbit coupling, which would split Te 5p, and could mix or swap the make-up of the band edges."], "caution": "The crystal's structure or ground state is in some doubt; see the notes after the results.", "values": {"filled_shells": {"Sc 3d": {"electrons_per_atom": 1.8, "centre_eV": -2.78, "lower_mark_eV": null, "upper_mark_eV": -1.2}, "Te 5s": {"electrons_per_atom": 1.8, "centre_eV": -11.79, "lower_mark_eV": -13.3, "upper_mark_eV": -8.9}, "Te 5p": {"electrons_per_atom": 4.4, "centre_eV": -3.38, "lower_mark_eV": -5.9, "upper_mark_eV": -1.6}}, "shares_within_0.3_eV_of_the_valence_band_top_percent": {"Te 5p": 69, "Sc 3d": 29, "the rest": 1}, "shares_within_0.3_eV_of_the_conduction_band_bottom_percent": {"Te 5p": 51, "Sc 3d": 36, "Te 5s": 6, "the rest": 8}, "shares_of_the_highest_filled_state_percent": {"Te 5p": 65, "Sc 3d": 34}, "shares_of_the_lowest_empty_state_percent": {"Te 5p": 44, "Sc 3d": 40, "Te 5s": 2, "the rest": 14}}, "structure": {"origin_choice": 2, "cell": {"a": 6.64, "c": 7.82}, "sites": [["Na", "2a", 0.25, 0.25, 0], ["Sc", "2b", 0.25, 0.25, 0.5], ["Te", "8m", 0.1008, 0.8992, 0.2766]], "relaxed_in": "r²SCAN+rVV10", "starting_structure": "a calculated one from the Alexandria database"}, "ground_state": {"method": "r²SCAN+rVV10", "program": "our DFT code", "energy_above_hull_meV_per_atom": 55, "magnetic_order": "none"}, "notes_on_the_results": {"notes": ["Part of Sc 3d lies far down, among the s bands, which pull its lower mark down to −7.7 eV, so that isn't given as a value.", "The remaining notes are on the crystal's structure and ground state.", "In r²SCAN+rVV10, a gap as narrow as this crystal's is often half the real one, or less.", "Spin–orbit coupling takes the ground state's density of states at the Fermi level from 0.00 to 0.10 per eV per atom."]}, "run_times": {"this_property": ["Our DFT code, r²SCAN+rVV10 single point with density of states (12 atoms, 180 k-points, 567-point k-mesh for the density of states): 30 s on 16 vCPUs (Intel Xeon)."]}}